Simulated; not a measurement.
{"formula": "Sc3HfP4", "space_group": "Cmmm", "property": "Bader charges", "method": {"name": "r²SCAN, with Bader's analysis of the density", "program": "our DFT code", "known_error": "In our tests on over 100 crystals, our DFT code's and VASP's mean charges of an element differed by 0.01 e in the median, and by about 0.3 e at most, in perchlorates, where our DFT code's match a calculation with all the electrons."}, "notes": ["A Bader charge is not an oxidation state: in a salt it's usually smaller, and in an alloy it also counts how the atoms share the space.", "Our own script averages the atoms' charges, and gives any maximum of the density on a bond between two like atoms of a non-metal or metalloid to those atoms.", "Electrons between the atoms, as in an electride, count as an atom's unless the density has a maximum there.", "The values leave out spin–orbit coupling."], "structure": {"cell": {"a": 7.486, "b": 10.569, "c": 3.736}, "sites": [["Sc", "2a", 0, 0, 0], ["Sc", "4f", 0.25, 0.25, 0.5], ["Hf", "2b", 0.5, 0, 0], ["P", "4h", 0.2524, 0, 0.5], ["P", "4i", 0, 0.2514, 0]], "relaxed_in": "r²SCAN", "starting_structure": "a calculated one from the Alexandria database"}, "values": {"mean_charges_e": {"Sc": 1.69, "Hf": 1.91, "P": -1.74}, "mean_basin_volumes_Å3": {"Sc": 10.5, "Hf": 13.2, "P": 25.8}}, "ground_state": {"method": "r²SCAN", "program": "our DFT code", "energy_above_hull_meV_per_atom": 0, "magnetic_order": "none"}, "run_times": {"this_property": ["Our DFT code, r²SCAN single point with Bader charges (8 atoms, 600 k-points): 26 s on 4 vCPUs (AMD EPYC)."]}}